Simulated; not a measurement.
{"formula": "NaZn5", "space_group": "P6/mmm", "property": "plasma frequency and Fermi velocity", "method": {"name": "r²SCAN", "program": "The DFT code and BoltzTraP2 26.3.1", "known_error": "In our tests on 28 metals, its plasma frequencies missed the measured ones by 13% in the median and were mostly too high, most of all in the magnets Fe and FeSn, at 1.7 and 2.6 times the measured."}, "notes": ["BoltzTraP2 interpolated the bands from 432 irreducible k-points. The sums over the Fermi surface are at 300 K, without spin–orbit coupling. The plasma frequency is Drude's, unscreened. All electrons are taken to have one mean free path λ, which isn't calculated. Correlations that make electrons heavier are left out."], "values": {"plasma_frequency_eV": 6.43, "rms_fermi_velocity_1e5_m_per_s": 10.6, "resistivity_times_mean_free_path_1e-16_ohm_m2": 13.3, "lowest_plasma_frequency_eV": 6.06, "highest_plasma_frequency_eV": 7.12, "resistivity_times_mean_free_path_along_best_axis_1e-16_ohm_m2": 11.6, "resistivity_times_mean_free_path_along_worst_axis_1e-16_ohm_m2": 14.4}, "structure": {"cell": {"a": 5.224, "c": 4.222}, "sites": [["Na", "1a", 0, 0, 0], ["Zn", "2c", "1/3", "2/3", 0], ["Zn", "3g", 0.5, 0, 0.5]], "relaxed_in": "r²SCAN", "starting_structure": "a calculated one from the Open Quantum Materials Database"}, "ground_state": {"method": "r²SCAN", "program": "dft", "energy_above_hull_meV_per_atom": 33, "magnetic_order": "none"}, "notes_on_the_results": {"notes": ["The plasma frequency is 6.06 eV in the ab plane and 7.12 along c, with a root mean square of 6.43. On their own k-mesh, these sums have 0.23 states per eV and atom at the Fermi level.", "The resistivity times λ is 14.4 × 10⁻¹⁶ Ω m² in the ab plane and 11.6 along c, with a harmonic mean of 13.3."]}, "run_times": {"this_property": ["r²SCAN single point with band energies, 4 runs (6 atoms, 640 k-points): from 11 s (bands at 72 k-points) to 18 s (bands at 320 k-points) on 4 vCPUs (Intel Xeon), summing to 62 s.", "r²SCAN single point with band energies (6 atoms, 640 k-points, bands at 432 k-points): 9 s on 16 vCPUs (Intel Xeon).", "BoltzTraP2, band interpolation and Boltzmann transport, 3 runs (6 atoms, 4 bands): from 10 s (189 irreducible k-points) to 12 s (72 irreducible k-points) on 4 vCPUs (AMD EPYC), summing to 33 s.", "Together these used 8.7 vCPU-minutes."]}}